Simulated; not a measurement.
{"formula": "Pd7SbTe2", "space_group": "I4/mmm", "property": "relaxed structure and formation energy", "method": {"name": "r²SCAN", "program": "our DFT code", "known_error": "On compounds other than oxides and halides in our tests, it missed measured formation enthalpies by 0.06 eV per atom and volumes by 1.6% on average. Its competing phases and elements may have used any of our builds. Put on one zero, their energies agreed within 0.13 meV per atom in nine of ten, but about one magnetic run in fifty ended in another state."}, "notes": ["The values with spin–orbit coupling rest on a further run, with no atom moved. All the others leave it out. In our tests on six compounds, our DFT code and VASP differed by 0.01 eV per atom on average in the coupling's effect on the formation energy.", "The hull is built from a list of measured and predicted phases of these elements, in the same method. Most of those were relaxed by a learned potential and then loosely by DFT, which in a few left the potential's cell as it was.", "In our tests the cohesive energies of 22 transition metals missed by 0.4 eV per atom on average, and a compound carries its elements' errors in proportion.", "The states at the Fermi level are averaged over about 0.1 eV.", "A label such as Pd1 counts that element's sites, in the structure's order.", "The formation energy is relative to fcc Pd (ferromagnetic in r²SCAN, unlike the real metal; the moments lower that metal by about 10 meV per Pd atom), rhombohedral Sb and trigonal Te.", "Our list of phases has no other structure of this formula, so none was compared."], "values": {"formation_energy_eV_per_atom": -0.303, "energy_above_hull_meV_per_atom": 75, "cohesive_energy_eV_per_atom": 3.88, "band_gap_eV": 0.0, "states_at_fermi_level_per_eV_per_atom": 0.5, "unenhanced_sommerfeld_coefficient_mJ_per_K2_per_mol_of_atoms": 1.18, "density_g_per_cm3": 10.05, "volume_Å3_per_atom": 18.54, "magnetic_order": "none", "formation_energy_with_spin_orbit_eV_per_atom": -0.29, "band_gap_with_spin_orbit_eV": 0.0, "states_at_fermi_level_with_spin_orbit_per_eV_per_atom": 0.5, "dimensions_of_bonding": 3, "is_polar": false, "nearest_neighbours_Å": {"Pd–Te": 2.69, "Pd–Pd": 2.79, "Pd–Sb": 2.79}, "neighbours": {"Pd1": "8 Pd at 2.79 Å and 4 Sb at 3.02 Å", "Pd2": "4 Te at 2.70 Å and 6 Pd (4 at 3.02 and 2 at 3.29 Å) [PdTe₄ tetrahedron, angles 105 to 112°]", "Pd3": "2 Te at 2.69 Å, 7 Pd (2 at 2.79, 4 at 3.02 and 1 at 3.29 Å) and 2 Sb at 2.79 Å", "Sb": "12 Pd (8 at 2.79 and 4 at 3.02 Å) [cuboctahedron]", "Te": "8 Pd (4 at 2.69 and 4 at 2.70 Å) [TePd₈ cube]"}, "lowest_mixture_of_other_formulas": [{"formula": "Pd3Te2", "space_group": "R32", "share_of_atoms": 0.5, "formation_energy_eV_per_atom": -0.398, "structure_is_from": "OQMD"}, {"formula": "Pd5Sb", "space_group": "C2/m", "share_of_atoms": 0.32, "formation_energy_eV_per_atom": -0.315, "structure_is_by_analogy": true}, {"formula": "Pd20Sb7", "space_group": "R-3", "share_of_atoms": 0.18, "formation_energy_eV_per_atom": -0.439, "structure_is_from": "the Materials Project"}], "energy_above_that_mixture_meV_per_atom": 75}, "structure": {"cell": {"a": 4.273, "c": 20.304}, "sites": [["Pd", "2a", 0, 0, 0], ["Pd", "4d", 0, 0.5, 0.25], ["Pd", "8g", 0, 0.5, 0.0881], ["Sb", "2b", 0, 0, 0.5], ["Te", "4e", 0, 0, 0.1687]], "relaxed_in": "r²SCAN", "before_relaxation": {"source": "a calculated one from the Alexandria database", "space_group": "I4/mmm", "cell": {"a": 4.294, "c": 20.539}, "sites": [["Pd", "2a", 0, 0, 0], ["Pd", "4d", 0, 0.5, 0.25], ["Pd", "8g", 0, 0.5, 0.0891], ["Sb", "2b", 0, 0, 0.5], ["Te", "4e", 0, 0, 0.1689]]}}, "notes_on_the_results": {"notes": ["DFT reaches this structure both by itself and after a learned potential has taken the relaxation's first steps. No distortion of lower symmetry was looked for, except any that an order of spins or orbitals brings, so the crystal may be unstable against one.", "Through its 4 Te, Pd2 shares edges with 6 Pd, and corners with 16 Pd (Pd–Te–Pd 105 to 180°). Through its 2 Te, Pd3 shares an edge with 1 Pd, and corners with 12 Pd (Pd–Te–Pd 68 to 180°). That count leaves out Sb.", "No lower state came from starting with parallel spins."]}, "run_times": {"relaxation_and_ground_state": ["The learned potential PET-MAD, first guess at the structure, which DFT may not use (10 atoms): 13 s on 4 vCPUs (AMD EPYC).", "Our DFT code, r²SCAN single point, 6 runs (10 atoms): from 10 s (243 k-points, light settings) to 22 s (512 k-points) on 4 vCPUs, summing to 89 s.", "Our DFT code, r²SCAN relaxation, 2 runs (10 atoms, 243 k-points): 9 s (7 steps) and 9 s (2 steps) on 16 vCPUs.", "Our DFT code, r²SCAN relaxation (10 atoms, 100 k-points, 5 steps): 16 s on 4 vCPUs (AMD EPYC).", "Our DFT code, r²SCAN single point with band energies (10 atoms, 243 k-points, bands at 127 k-points): 9 s on 16 vCPUs (AMD EPYC).", "Our DFT code, r²SCAN single point with density of states (10 atoms, 147 k-points, 1,176-point k-mesh for the density of states): 25 s on 4 vCPUs (Intel Xeon).", "Our DFT code, r²SCAN+SOC single point with density of states (10 atoms, 147 k-points, 1,176-point k-mesh for the density of states): 23 s on 16 vCPUs (AMD EPYC).", "Together these used 23 vCPU-minutes."]}}